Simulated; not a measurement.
{"formula": "CaRhIrGa2", "space_group": "P4/nmm", "property": "electric field gradients and quadrupole couplings", "method": {"name": "r²SCAN", "program": "dft", "known_error": "These runs use's own PAW data, which differ from the ground state's."}, "notes": ["The gradients are for atoms at rest. Vzz is the tensor's principal value of largest size. A coupling is the size of eQVzz/h, for the isotope's tabulated quadrupole moment Q (Stone, IAEA, INDC(NDS)-0833, 2021). A site's number counts its element's sites in the structure's order.", "Spin–orbit coupling is left out, which can move the gradients at and beside Ir. In our tests it moved some heavy elements' by next to nothing, and Bi's in Bi₂Se₃ by over half."], "caution": "Some of these results are doubtful; see the notes after them.", "values": {"sites": {"Ca": {"Vzz_1e21_V_per_m2": 0.36, "asymmetry": 0.0, "isotope": "43Ca", "quadrupole_coupling_size_MHz": 0.357, "highest_NQR_line_MHz": 0.077}, "Rh": {"Vzz_1e21_V_per_m2": 8.64, "asymmetry": 0.0}, "Ir": {"Vzz_1e21_V_per_m2": -4.86, "asymmetry": 0.0, "Vzz_axis": "along c (towards a neighbouring Ga)", "isotope": "191Ir", "quadrupole_coupling_size_MHz": 95.9, "highest_NQR_line_MHz": 47.9}, "Ga1": {"Vzz_1e21_V_per_m2": -0.87, "asymmetry": 0.0, "isotope": "69Ga", "quadrupole_coupling_size_MHz": 3.59, "highest_NQR_line_MHz": 1.8}, "Ga2": {"Vzz_1e21_V_per_m2": -3.34, "asymmetry": 0.0, "isotope": "69Ga", "quadrupole_coupling_size_MHz": 13.8, "highest_NQR_line_MHz": 6.9}}}, "structure": {"origin_choice": 2, "cell": {"a": 4.261, "c": 9.978}, "sites": [["Ca", "2c", 0.25, 0.25, 0.24], ["Rh", "2a", 0.75, 0.25, 0], ["Ir", "2c", 0.25, 0.25, 0.6302], ["Ga", "2b", 0.75, 0.25, 0.5], ["Ga", "2c", 0.25, 0.25, 0.8771]], "relaxed_in": "r²SCAN", "starting_structure": "a calculated one from the Open Quantum Materials Database"}, "ground_state": {"method": "r²SCAN", "program": "dft", "energy_above_hull_meV_per_atom": 0, "magnetic_order": "none"}, "notes_on_the_results": {"notes": ["By Löwdin's projections in the DFT code, Ir's d orbitals hold 8.25 electrons, and dxy + dx²−y² − (dxz + dyz)/2 − dz² is +0.02, with z along the axis of Vzz. These counts move charge from anions to cations, so they compare only between sites with like neighbours, and to about 0.03 electron. A positive imbalance makes Vzz more positive, but uneven p orbitals, which aren't counted, often outweigh it.", "The gradient at Ir is less sure than the known error says.", "At Ca, Rh, Ga1 and Ga2, a coarser mesh of k-points may change the gradient by up to a quarter, or by 0.04 × 10²¹ V/m² where it is small."]}, "run_times": {"this_property": ["r²SCAN single point with electric field gradients (10 atoms, 2,250 k-points): 1.7 min on 4 vCPUs (Intel Xeon).", "r²SCAN single point with electric field gradients on a coarser k-mesh as a check (10 atoms, 1,024 k-points): 58 s on 4 vCPUs (Intel Xeon).", "r²SCAN single point (10 atoms, 486 k-points): 31 s on 4 vCPUs (AMD EPYC).", "Together these used 13 vCPU-minutes."]}}